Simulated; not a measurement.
{"formula": "K2CaZn2Se4", "space_group": "C2/m", "property": "Bader charges", "method": {"name": "r²SCAN+rVV10, with Bader's analysis of the density", "program": "our DFT code", "known_error": "In our tests on over 100 crystals, our DFT code's and VASP's mean charges of an element differed by 0.01 e in the median, and by about 0.3 e at most, in perchlorates, where our DFT code's match a calculation with all the electrons."}, "notes": ["Sites are numbered by element in the order of the structure's list, and are given only where an element's atoms differ by 0.05 e or more.", "A Bader charge is not an oxidation state: in a salt it's usually smaller, and in an alloy it also counts how the atoms share the space.", "Our own script averages the atoms' charges, and gives any maximum of the density on a bond between two like atoms of a non-metal or metalloid to those atoms.", "The remaining notes are on the crystal's structure and ground state.", "The gap in r²SCAN+rVV10 is typically 20 to 30% too narrow, by our tests."], "structure": {"cell": {"a": 15.613, "b": 4.091, "c": 7.838, "beta": 109.88}, "sites": [["K", "4i", 0.1246, 0, 0.5461], ["Ca", "2a", 0, 0, 0], ["Zn", "4i", 0.3283, 0, 0.0226], ["Se", "4i", 0.2082, 0, 0.1784], ["Se", "4i", 0.4775, 0, 0.243]], "relaxed_in": "r²SCAN+rVV10", "starting_structure": "a calculated one from the Alexandria database"}, "values": {"mean_charges_e": {"K": 0.82, "Ca": 1.48, "Zn": 0.76, "Se": -1.16}, "charges_of_unlike_sites_e": {"Se1": -1.08, "Se2": -1.24}, "mean_basin_volumes_Å3": {"K": 22.0, "Ca": 13.5, "Zn": 14.3, "Se": 37.3}}, "ground_state": {"method": "r²SCAN+rVV10", "program": "our DFT code", "energy_above_hull_meV_per_atom": 4, "magnetic_order": "none"}, "run_times": {"this_property": ["Our DFT code, r²SCAN+rVV10 single point with Bader charges (9 atoms, 160 k-points): 24 s on 4 vCPUs (Intel Xeon)."]}}